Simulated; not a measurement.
{"formula": "Ru2Ge3", "space_group": "P-4c2", "property": "relaxed structure and ground state", "method": {"name": "PBE+D3", "program": "dft", "in_general": "The crystal is relaxed with density functional theory in a plane-wave PAW code, using PBE+D3, with spin. That is PBE, a GGA functional, with the D3(BJ) correction for dispersion forces. DFT starts from a learned potential's guess (PET-MAD or PET-OMat) where that lies near the starting structure, and from the starting structure too where the guess goes far. A few collinear magnetic orders are tried wherever a moment survives, and the relaxation keeps the starting symmetry unless such an order lowers it. All this is at 0 K, for perfectly ordered crystals, without zero-point energy, spin–orbit coupling or a Hubbard U."}, "values": {"volume_Å3_per_atom": 15.16, "density_g_per_cm3": 9.2, "formation_energy_eV_per_atom": -0.387, "band_gap_eV": 0.34, "least_direct_gap_eV": 0.34, "magnetic_order": "none"}, "structure": {"cell": {"a": 5.728, "c": 9.24}, "sites": [["Ru", "2a", 0, 0, 0.25], ["Ru", "2d", 0.5, 0.5, 0], ["Ru", "4i", 0, 0.5, 0.1252], ["Ge", "4e", 0.3278, 0.3278, 0.25], ["Ge", "8j", 0.1495, 0.2832, 0.9146]], "relaxed_in": "PBE+D3", "starting_structure": "a calculated one from the Materials Project", "before_relaxation": {"space_group": "P-4c2", "cell": {"a": 5.739, "c": 9.28}, "sites": [["Ru", "2a", 0, 0, 0.25], ["Ru", "2d", 0.5, 0.5, 0], ["Ru", "4i", 0, 0.5, 0.1235], ["Ge", "4e", 0.3267, 0.3267, 0.25], ["Ge", "8j", 0.1515, 0.2824, 0.9144]]}}, "notes_on_the_results": {"notes": ["Relaxed Ru₂Ge₃: space group P-4c2, 20 atoms in the primitive cell, 15.16 Å³ per atom, 9.20 g/cm³", "Neighbours: Ru1 has 6 Ge (4 at 2.38 and 2 at 2.66 Å) and 4 Ru at 3.09 Å. Ru2 has 8 Ge (4 at 2.49 and 4 at 2.70 Å) and 4 Ru at 3.09 Å. Ru3 has 8 Ge (6 at 2.41 to 2.61 and 2 at 3.07 Å) and 4 Ru at 3.09 Å. Ge1 has 5 Ru (2 at 2.41, 1 at 2.66 and 2 at 2.70 Å) and 3 Ge (1 at 2.79 and 2 at 2.88 Å). Ge2 has 5 Ru (4 at 2.38 to 2.61 and 1 at 3.07 Å) and 4 Ge (1 at 2.88, 1 at 3.02 and 2 at 3.04 Å).", "Formation energy: −0.387 eV per atom, from hcp Ru (space group P6_3/mmc) and Ge (space group Fd-3m).", "Magnetism: no moments survive from a start with parallel spins.", "Band gap (PBE+D3): 0.34 eV, direct, at Γ."]}, "run_times": {"this_calculation": ["PBE+D3 single point, 4 runs (20 atoms): from 7 s (36 k-points, light settings) to 24 s (36 k-points, spin-polarised) on 4 vCPUs (AMD EPYC), summing to 60 s.", "PBE+D3 relaxation (20 atoms, 75 k-points, 5 steps): 19 s on 4 vCPUs (AMD EPYC).", "PBE+D3 single point with band energies (20 atoms, 72 k-points, bands at 63 k-points): 18 s on 16 vCPUs (AMD EPYC).", "PBE+D3 single point with band energies, 2 runs (20 atoms, 72 k-points): 14 s (bands at 5 k-points) and 18 s (bands at 13 k-points) on 4 vCPUs (AMD EPYC).", "s-dftd3, D3 dispersion energies at several volumes (20 atoms): 1 s on 4 vCPUs (AMD EPYC).", "Together these used 12 vCPU-minutes."]}}